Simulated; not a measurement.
{"formula": "CoS2", "space_group": "Pa-3", "property": "band gap", "method": {"name": "HSE06, without phonons or spin–orbit coupling", "program": "dft"}, "notes": ["HSE06 exaggerates a metal's splitting of the spins, and can make a half-metal of one that really has no such gap, or no moments.", "The calculation keeps the crystal's symmetry, so it could miss a gap that needs orbitals or charges to order, or atoms to pair.", "The remaining notes are on the crystal's structure and ground state.", "Without a U, r²SCAN can turn an insulating sulfide or selenide with moments into a metal, as r²SCAN did GaV₄S₈ in our tests, though most such metals had no gap in HSE06 either.", "r²SCAN can give a metal moments that are too large, or that the real one lacks, and can choose the wrong order."], "caution": "Some of these results are doubtful; see the notes after them.", "values": {"band_gap_eV": 0.0, "gap_of_one_spin_eV": 3.02}, "measured": ["Measured: band gap 0 eV (a metal, no gap)."], "structure": {"cell": {"a": 5.527}, "sites": [["Co", "4a", 0, 0, 0], ["S", "8c", 0.3904, 0.3904, 0.3904]], "relaxed_in": "r²SCAN", "starting_structure": "a measured one from the Crystallography Open Database"}, "ground_state": {"method": "r²SCAN", "program": "dft", "energy_above_hull_meV_per_atom": 0, "band_gap_eV": 0.0, "magnetic_order": "ferromagnetic"}, "notes_on_the_results": {"notes": ["It is a half-metal in HSE06: the minority spin has a gap of 3.02 eV, with the Fermi level about 1.8 eV above the gap's lower edge.", "In r²SCAN it is a half-metal too.", "The remaining notes are on the crystal's structure and ground state.", "The Co ions lie on a symmetry axis and, by a rough count from the net moment, may have their d level partly filled, and no run started from a Jahn–Teller distortion that alternates from ion to ion. So r²SCAN could have missed a gap that needs such a distortion, or an order of the orbitals or charges."], "on_the_method": {"known_error": "In our tests HSE06 and r²SCAN disagreed on which magnets are half-metals, as on Co₂MnSi and Co₂FeSi, and we have no test of one spin's gap against measurement."}}, "run_times": {"this_property": ["HSE06 single point with band energies, 2 runs (12 atoms, 5×5×5 k-mesh, bands at 7 k-points, spin-polarised): 2.3 to 2.5 min each on 16 vCPUs (AMD EPYC).", "PBEsol+U single point, 6 runs (12 atoms, 3×3×3 k-mesh, spin-polarised): 5 to 28 s each on 4 vCPUs (Intel Xeon), summing to 89 s.", "PBEsol+U search for the lowest filling of the orbitals (12 atoms, 3×3×3 k-mesh, spin-polarised, light settings): 6 s on 4 vCPUs (Intel Xeon).", "Together these used 83 vCPU-minutes."]}}